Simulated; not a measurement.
{"formula": "C4H8AgNO2S", "space_group": "P2_12_12_1", "property": "orbital make-up of the electronic states", "method": {"name": "r²SCAN+rVV10, with Löwdin's projections of the states", "program": "our DFT code", "known_error": "In our tests on 61 crystals, our DFT code and VASP agreed within 0.05 eV on a centre and 1 point on a share nine times in ten, but another choice of orbitals often changes a share by 10 to 60% of itself, and typically moves a centre by 0.1 eV, or by 0.3 for an early metal's d and 0.7 for a metal's p."}, "notes": ["Our DFT code projects the states on free atoms' orbitals, made orthogonal by Löwdin's method, and our own script averages over energy, so counts and shares are approximate.", "A shell's centre is the mean energy of the middle 80% of its filled states, over all its element's atoms, and its marks are the means around their 10% and 90% points. Its count includes its share of the bonds, so a formally empty shell has one too.", "What a shell has below the lowest energy that is counted, as in the 2s bands of N, O and F, is left out, so its count can be short.", "Energies are from the valence-band top, and states are counted down to −12 eV. A shell may have gaps between its marks, so its centre is a mean and needn't be a level. Weight in a distant band can pull a mark far out, and the centre too.", "The shares of the highest filled and the lowest empty state are means over any states that are degenerate with them. Those within 0.3 eV can differ, since a flatter band nearby can outweigh that state.", "The rest of the states lies in shells that aren't named, such as most elements' outer s, or in no orbital, as between the atoms. At the lowest empty state it is so large that the named shells are a poor description. Most metals' empty p shells aren't projected on, so their neighbours' counts and shares take in part of that weight.", "The remaining notes are on the crystal's structure and ground state.", "r²SCAN+rVV10 puts Cu's and Ag's filled d levels too high, so such a compound's gap is typically 0.6 to 1.1 eV too narrow, and can close."], "values": {"filled_shells": {"Ag 4d": {"electrons_per_atom": 9.8, "centre_eV": -2.33, "lower_mark_eV": -3.7, "upper_mark_eV": -0.9}, "C 2p": {"electrons_per_atom": 2.6, "centre_eV": -6.11, "lower_mark_eV": -9.0, "upper_mark_eV": -3.5}, "O 2p": {"electrons_per_atom": 4.7, "centre_eV": -4.05, "lower_mark_eV": -7.8, "upper_mark_eV": -1.4}, "N 2p": {"electrons_per_atom": 4.0, "centre_eV": -5.9, "lower_mark_eV": -8.9, "upper_mark_eV": -1.7}, "H 1s": {"electrons_per_atom": 0.6, "centre_eV": -6.26, "lower_mark_eV": -9.6, "upper_mark_eV": -3.7}, "S 3p": {"electrons_per_atom": 3.9, "centre_eV": -3.3, "lower_mark_eV": -6.7, "upper_mark_eV": -0.6}}, "shares_within_0.3_eV_of_the_valence_band_top_percent": {"Ag 4d": 38, "S 3p": 22, "N 2p": 14, "O 2p": 10, "C 2p": 3, "H 1s": 2, "the rest": 10}, "shares_within_0.3_eV_of_the_conduction_band_bottom_percent": {"C 2p": 24, "S 3p": 14, "O 2p": 12, "H 1s": 10, "Ag 4d": 2, "N 2p": 1, "the rest": 37}, "shares_of_the_highest_filled_state_percent": {"Ag 4d": 35, "S 3p": 20, "N 2p": 19, "O 2p": 8, "C 2p": 4, "H 1s": 2, "the rest": 13}, "shares_of_the_lowest_empty_state_percent": {"S 3p": 20, "C 2p": 14, "H 1s": 13, "O 2p": 4, "Ag 4d": 2, "N 2p": 2, "the rest": 46}}, "structure": {"cell": {"a": 5.01, "b": 5.61, "c": 22.752}, "sites": [["Ag", "4a", -0.0189, 0.1033, 0.3318], ["C", "4a", 0.0313, 0.9169, 0.9579], ["C", "4a", 0.0268, 0.0357, 0.6762], ["C", "4a", 0.1056, 0.3, 0.8425], ["C", "4a", 0.2036, 0.3337, 0.9056], ["O", "4a", 0.0956, 0.6791, 0.7921], ["O", "4a", 0.2389, 0.9339, 0.1552], ["N", "4a", 0.1764, 0.7712, 0.3037], ["H", "4a", 0.0405, 0.3975, 0.9332], ["H", "4a", 0.0831, 0.7673, 0.9863], ["H", "4a", 0.0488, 0.6613, 0.659], ["H", "4a", 0.038, 0.6378, 0.3027], ["H", "4a", 0.0688, 0.3501, 0.5813], ["H", "4a", 0.099, 0.5395, 0.5184], ["H", "4a", 0.134, 0.536, 0.4061], ["H", "4a", 0.2459, 0.2127, 0.7625], ["S", "4a", 0.162, 0.9307, 0.4404]], "relaxed_in": "r²SCAN+rVV10", "starting_structure": "a measured one from the Crystallography Open Database"}, "ground_state": {"method": "r²SCAN+rVV10", "program": "our DFT code", "energy_above_hull_meV_per_atom": 172, "magnetic_order": "none"}, "run_times": {"this_property": ["Our DFT code, r²SCAN+rVV10 single point with density of states (68 atoms, 75 k-points, 330-point k-mesh for the density of states): 3.4 min on 16 vCPUs (AMD EPYC)."]}}